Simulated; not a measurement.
{"formula": "Ca4SnS5", "space_group": "I4/mmm", "property": "phonon spectrum", "method": {"name": "harmonic phonons by finite displacements in r²SCAN", "program": "Our DFT code for the forces and phonopy 4.13 for the interpolation, with our own scripts for the force constants and sums", "known_error": "In our tests of r²SCAN, 11 of 136 crystals with a measured structure had an imaginary mode, and in 7 crystals whose lowest mode was at 20i to 73i cm⁻¹, VASP's lay within 9 cm⁻¹ of it."}, "notes": ["The force constants are from frozen waves at 10 distinct wavevectors, on a superlattice that is at least 11 Å across.", "The LO–TO splitting is from Born charges and ε∞ found by perturbation theory in our DFT code with r²SCAN.", "The optical frequencies at Γ are without the shift of the longitudinal modes.", "The zone's boundary is listed only where a wave doubles the cell.", "The dispersion's lines are in the reciprocal axes of the conventional cell, and run from Γ up to the wave that doubles the primitive cell. A point with * is interpolated, which is least sure for the lowest branches, and can make a real mode imaginary. At ζ = 0 the longitudinal modes have their shift for that direction.", "A negative frequency is an imaginary one.", "Wavevectors q are in the reciprocal axes of the conventional cell.", "The values leave out spin–orbit coupling."], "caution": "Some of these results are doubtful; see the notes after them.", "values": {"has_imaginary_modes": true, "most_imaginary_frequency_cm-1": -112, "most_imaginary_at": "q = (1/2, 1/2, 1/2)", "highest_frequency_cm-1": 338, "optical_frequencies_at_gamma_cm-1": [-50, -50, 56, 56, 70, 70, 91, 99, 99, 117, 117, 152, 171, 194, 200, 222, 222, 223, 223, 223, 226, 226, 229, 229, 249, 289, 296], "highest_longitudinal_frequency_at_gamma_cm-1": 338, "frequencies_at_zone_boundary_cm-1": {"q = (1/2, 1/2, 0)": [-112, -112, 78, 80, 80, 121, 131, 133, 144, 148, 151, 152, 168, 168, 179, 182, 182, 193, 221, 225, 230, 230, 233, 234, 234, 237, 241, 241, 247, 247], "q = (0, 0, 1)": [-50, -50, 33, 33, 35, 35, 64, 77, 77, 82, 98, 98, 117, 117, 136, 177, 197, 221, 221, 224, 224, 226, 226, 228, 229, 229, 252, 257, 309, 335], "q = (1/2, 0, 1/2)": [72, 73, 118, 131, 132, 150, 154, 155, 157, 157, 173, 181, 191, 192, 195, 196, 196, 208, 209, 217, 220, 225, 227, 234, 251, 252, 271, 272, 277, 280]}, "dispersion_cm-1": {"(ζ, 0, 0)": {"ζ = 0": [-50, 0, 0, 0, 56, 56, 70, 70, 91, 98, 99, 112, 117, 117, 152, 171, 194, 200, 222, 223, 223, 223, 226, 226, 229, 229, 249, 289, 292, 296], "ζ = 1/2": [72, 73, 118, 127, 137, 149, 154, 155, 157, 157, 176, 177, 191, 192, 196, 196, 200, 204, 208, 218, 222, 223, 226, 236, 248, 253, 271, 272, 278, 280], "ζ = 1": [-50, -50, 33, 33, 35, 35, 64, 77, 77, 82, 98, 98, 117, 117, 136, 177, 197, 221, 221, 224, 224, 226, 226, 228, 229, 229, 252, 257, 309, 335]}, "(ζ, ζ, 0)": {"ζ = 0": [-50, 0, 0, 0, 56, 56, 70, 70, 91, 98, 99, 112, 117, 117, 152, 171, 194, 200, 222, 223, 223, 223, 226, 226, 229, 229, 249, 289, 292, 296], "ζ = 1/4": [28, 65, 66, 96, 101, 103, 122, 143, 148, 152, 158, 169, 176, 184, 191, 196, 202, 205, 211, 213, 221, 227, 229, 230, 235, 238, 243, 259, 280, 285], "ζ = 1/2": [-112, -112, 78, 80, 80, 121, 131, 133, 144, 148, 151, 152, 168, 168, 179, 182, 182, 193, 221, 225, 230, 230, 233, 234, 234, 237, 241, 241, 247, 247]}, "(0, 0, ζ)": {"ζ = 0": [-50, -50, 0, 0, 0, 56, 56, 70, 70, 99, 99, 104, 117, 117, 152, 171, 200, 207, 222, 222, 223, 223, 226, 226, 229, 229, 249, 281, 296, 338], "ζ = 1/2": [-50, -50, 17, 17, 37, 48, 48, 74, 74, 97, 98, 98, 117, 117, 142, 177, 195, 219, 221, 221, 223, 223, 226, 226, 229, 229, 249, 270, 304, 337], "ζ = 11/12*": [-50, -50, 31, 31, 37, 37, 62, 77, 77, 83, 98, 98, 117, 117, 136, 177, 197, 221, 221, 224, 224, 226, 226, 227, 229, 229, 251, 258, 309, 335], "ζ = 1": [-50, -50, 33, 33, 35, 35, 64, 77, 77, 82, 98, 98, 117, 117, 136, 177, 197, 221, 221, 224, 224, 226, 226, 228, 229, 229, 252, 257, 309, 335]}}, "density_of_states": {"bin_width_cm-1": 20, "percent_of_modes": [0, 1, 2, 6, 4, 6, 8, 10, 8, 10, 12, 17, 7, 4, 3, 1, 0], "percent_imaginary": 1.1}, "mean_frequency_cm-1": null, "zero_point_energy_meV_per_atom": null, "vibrational_entropy_J_per_K_mol_atoms": null, "isochoric_heat_capacity_J_per_K_mol_atoms": null}, "structure": {"cell": {"a": 4.046, "c": 28.675}, "sites": [["Ca", "4e", 0, 0, 0.2008], ["Ca", "4e", 0, 0, 0.3995], ["Sn", "2a", 0, 0, 0], ["S", "2b", 0, 0, 0.5], ["S", "4e", 0, 0, 0.1016], ["S", "4e", 0, 0, 0.2998]], "relaxed_in": "r²SCAN", "starting_structure": "a calculated one, made by putting other elements into a structure from the Materials Project or the Crystallography Open Database and relaxing it with the learned potential PET-OMat"}, "ground_state": {"method": "r²SCAN", "program": "our DFT code", "energy_above_hull_meV_per_atom": 28, "magnetic_order": "none"}, "notes_on_the_results": {"notes": ["There are imaginary modes at 5 of the 10 wavevectors that were calculated. The lowest calculated mode is 112i cm⁻¹ at q = (1/2, 1/2, 1/2). It has 86% of its kinetic energy on S and 13% on Sn, and moves the atoms mostly perpendicular to c. S moves furthest. So the crystal would distort at 0 K, unless zero-point motion prevents it. Heat can make such a structure stable, which harmonic phonons can't show.", "The sums over the modes don't count as values, since they need every mode to be real. With every imaginary mode, which is 1.1% of all, taken as a real one of the same size, the sums over the zone give a mean frequency of 179 cm⁻¹, a zero-point energy of 33.4 meV per atom, and at 298 K an entropy of 31.5 and a heat capacity of 23.3 J/(K·mol of atoms).", "The remaining notes are on the crystal's structure and ground state.", "At its size, the gap in r²SCAN is typically 20 to 40% too narrow, by our tests, and can be under half the real one."]}, "run_times": {"this_property": ["Our DFT code, r²SCAN single point (10 atoms, 256 k-points): 19 s on 4 vCPUs (Intel Xeon).", "Our DFT code, r²SCAN single point, 70 runs: from 16 s (10 atoms, 256 k-points) to 5.3 min (40 atoms, 64 k-points) on 16 vCPUs (Intel Xeon), summing to 83 min.", "Our DFT code, r²SCAN DFPT permittivity and Born charges with their ground state (10 atoms, 243 k-points, 576-point k-mesh for the density and further k-points of its own for the field's response): 50 s on 16 vCPUs (AMD EPYC).", "phonopy, phonon spectrum and thermal properties from given force constants (10 atoms): 4 s on 4 vCPUs (AMD EPYC).", "phonopy, phonon density of states from given force constants (10 atoms): 2 s on 4 vCPUs (AMD EPYC).", "phonopy, phonon dispersion from given force constants (10 atoms): 2 s on 4 vCPUs (AMD EPYC).", "Together these used 22 vCPU-hours."]}}